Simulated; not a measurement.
{"formula": "Sr6BiSb2As", "space_group": "P2_1/c", "property": "relaxed structure and formation energy", "method": {"name": "r²SCAN+rVV10", "program": "dft"}, "notes": ["A learned potential took the relaxation's first steps, and DFT finished it. No distortion of lower symmetry was looked for, except any that an order of spins or orbitals brings, so the crystal may be unstable against one.", "The values with spin–orbit coupling rest on a further run, with no atom moved. All the others leave it out.", "The hull is built from a list of measured and predicted phases of these elements, in the same method. Most of those were relaxed by a learned potential and then loosely by DFT, which in a few left the potential's cell as it was.", "Without spin–orbit coupling, which lowers free atoms of Tl, Pb, Bi and Po, the cohesive energy is too high.", "A label such as Sr1 counts that element's sites, in the structure's order.", "Our list of phases has no other structure of this formula, so none was compared.", "Without spin–orbit coupling, the gap in r²SCAN+rVV10 of a compound of Pb, Bi or Po can be far wider than the real one, as it is in PbTe and Bi₂Te₃.", "With spin–orbit coupling a gap in r²SCAN+rVV10 is usually too narrow, so it needn't be nearer the real one than the gap without."], "structure": {"cell": {"a": 8.055, "b": 8.63, "c": 13.895, "beta": 124.68}, "sites": [["Sr", "4e", 0.1277, 0.1787, 0.4353], ["Sr", "4e", 0.2441, 0.6994, 0.4213], ["Sr", "4e", 0.4072, 0.0766, 0.2587], ["Bi", "2a", 0, 0, 0], ["Sb", "4e", 0.2193, 0.0778, 0.745], ["As", "2d", 0.5, 0, 0.5]], "relaxed_in": "r²SCAN+rVV10", "before_relaxation": {"source": "a calculated one from the Alexandria database", "space_group": "P2_1/c", "cell": {"a": 8.1, "b": 8.686, "c": 13.993, "beta": 124.29}, "sites": [["Sr", "4e", 0.1282, 0.1771, 0.4364], ["Sr", "4e", 0.2414, 0.7005, 0.4186], ["Sr", "4e", 0.4078, 0.0764, 0.259], ["Bi", "2a", 0, 0, 0], ["Sb", "4e", 0.216, 0.0788, 0.7431], ["As", "2d", 0.5, 0, 0.5]]}}, "values": {"formation_energy_eV_per_atom": -1.176, "energy_above_hull_meV_per_atom": 70, "cohesive_energy_eV_per_atom": 3.46, "band_gap_eV": 1.03, "gap_is_direct": true, "least_direct_gap_eV": 1.03, "density_g_per_cm3": 4.4, "volume_Å3_per_atom": 39.72, "magnetic_order": "none", "formation_energy_with_spin_orbit_eV_per_atom": -1.174, "band_gap_with_spin_orbit_eV": 0.83, "least_direct_gap_with_spin_orbit_eV": 0.87, "dimensions_of_bonding": 3, "is_polar": false, "nearest_neighbours_Å": {"Sr–As": 3.02, "Sr–Bi": 3.24, "Sr–Sb": 3.3}, "neighbours": {"Sr1": "1 As at 3.02 Å, 1 Bi at 3.26 Å and 3 Sb (1 at 3.32, 1 at 3.76 and 1 at 4.03 Å)", "Sr2": "1 As at 3.10 Å, 1 Bi at 3.24 Å and 2 Sb at 3.35 and 3.63 Å [SrAsBiSb₂, with angles of 84 to 137°; 1 more Sb at 4.30 Å]", "Sr3": "1 As at 3.06 Å, 1 Bi at 3.27 Å and 2 Sb at 3.30 and 3.32 Å [SrAsBiSb₂, with angles of 89 to 139°]", "Bi": "6 Sr (2 at 3.24, 2 at 3.26 and 2 at 3.27 Å) [octahedron, angles 82 to 98°]", "Sb": "7 Sr at 3.30 to 4.03 Å [1 more Sr at 4.30 Å]", "As": "6 Sr (2 at 3.02, 2 at 3.06 and 2 at 3.10 Å) [AsSr₆ octahedron, angles 85 to 95°]"}, "lowest_mixture_of_other_formulas": [{"formula": "Sr3Sb2", "space_group": "Pnma", "share_of_atoms": 0.5, "formation_energy_eV_per_atom": -1.257, "structure_is_by_analogy": true}, {"formula": "Sr3Bi2", "space_group": "R-3", "share_of_atoms": 0.25, "formation_energy_eV_per_atom": -1.116, "structure_is_by_analogy": true}, {"formula": "Sr3As2", "space_group": "Pnma", "share_of_atoms": 0.25, "formation_energy_eV_per_atom": -1.357, "structure_is_by_analogy": true}], "energy_above_that_mixture_meV_per_atom": 70}, "notes_on_the_results": {"notes": ["The formation energy is relative to fcc Sr (ferromagnetic in r²SCAN+rVV10, unlike the real metal; the moments lower that metal by about 8 meV per Sr atom), rhombohedral Bi, rhombohedral Sb and grey As.", "No moments survive from a start with parallel spins.", "The band gap is direct, at Γ.", "Spin–orbit coupling changes the gap by at most a third, and on average narrows the direct gaps by under a third of the least one, so the bands are taken not to be inverted by it."], "on_the_method": {"known_error": "On compounds with a large volume per atom in our tests, it missed measured formation enthalpies by 0.06 eV per atom and volumes by 1.7% on average. Its competing phases and elements may have used any of our builds. Put on one zero, their energies agreed within 0.13 meV per atom in nine of ten, but about one magnetic run in fifty ended in another state."}}, "run_times": {"relaxation_and_ground_state": ["The learned potential PET-MAD, first guess at the structure, which DFT may not use (20 atoms): 15 s on 4 vCPUs (AMD EPYC).", "r²SCAN+rVV10 single point (20 atoms, 12 k-points, spin-polarised): 13 s on 16 vCPUs (AMD EPYC).", "r²SCAN+rVV10 single point (20 atoms, 8 k-points): 19 s on 4 vCPUs (AMD EPYC).", "r²SCAN+rVV10 relaxation, 2 runs (20 atoms): 22 s (60 k-points, 2 steps) and 26 s (12 k-points, 7 steps) on 16 vCPUs (AMD EPYC).", "r²SCAN+rVV10 single point with band energies, 2 runs (20 atoms, 12 k-points): 18 s (bands at 27 k-points) and 26 s (bands at 55 k-points) on 16 vCPUs (AMD EPYC).", "r²SCAN+rVV10+SOC single point with band energies, 2 runs (20 atoms, 8 k-points): 26 s (bands at 11 k-points) and 31 s (with a search for the band edges over many further k-points) on 16 vCPUs (AMD EPYC).", "Together these used 45 vCPU-minutes."]}}